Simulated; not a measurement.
{"formula": "Al4SiO8", "space_group": "C2/m", "property": "point defect", "of": {"defect": "interstitial H"}, "method": {"name": "HSE06 supercell at one k-point, with the atoms held where r²SCAN left them after a search in PBEsol, and corrected for its size", "program": "VASP 6.6.1, with our DFT code for the band gap and the permittivities, and pydefect 0.10.1 for the correction", "known_error": "Hydrogen's levels were 0.09 eV from measured ones on average in eight semiconductors, though in wide gaps it came out deep where a shallow state is also seen."}, "notes": ["Charges from +1 to −1 were calculated, in a supercell of 104 atoms whose images lie 10.7 Å apart. There, at one mean-value k-point, away from Γ, VASP relaxed eleven defect structures with PBEsol, and then, with r²SCAN, the best at each charge that the defect held. A relaxation stops, often at its first step in the second functional, once it is predicted to gain under 4 meV more in the first or 8 meV in the second, and that gain is counted. One that runs out of steps may have up to 50 meV left. The size correction (after Kumagai and Oba) uses a static permittivity of 7.1 to 10.0 by axis.", "Only its likeliest places were calculated, so a lower one may have been missed. Only the nearest neighbours are listed, so longer bonds may be left out.", "The remaining notes are on the crystal's structure and ground state.", "The gap in r²SCAN is typically 20 to 30% too narrow, by our tests."], "caution": "Some of these results are doubtful; see the notes after them.", "structure": {"cell": {"a": 11.779, "b": 2.854, "c": 9.036, "beta": 125.56}, "sites": [["Al", "4i", 0.2415, 0, 0.6399], ["Al", "4i", 0.4611, 0, 0.2804], ["Si", "2a", 0, 0, 0], ["O", "4i", 0.1116, 0, 0.6974], ["O", "4i", 0.1577, 0, 0.2116], ["O", "4i", 0.3558, 0, 0.5391], ["O", "4i", 0.4427, 0, 0.0728]], "relaxed_in": "r²SCAN", "starting_structure": "a calculated one from the Open Quantum Materials Database"}, "values": {"host_band_gap_eV": 6.63, "stable_charges": [1, -1], "transition_levels": [{"charges": "+1/-1", "above_valence_band_eV": 4.19, "below_conduction_band_eV": 2.44}]}, "ground_state": {"method": "r²SCAN", "program": "our DFT code", "energy_above_hull_meV_per_atom": 61, "magnetic_order": "none"}, "notes_on_the_results": {"notes": ["VASP then ran HSE06 on three of the defect's structures and on the perfect cell, with the atoms held. Those are the states that were stable in r²SCAN or might become so, and the hybrid hasn't tested any other charge. The valence-band top is the perfect cell's highest level, moved by r²SCAN's step from its k-point to the true top, and the gap of 6.6 eV is HSE06's by our DFT code.", "As the Fermi level rises through the gap, the defect's charge goes from +1 to −1. (+1/−1) lies 4.19 eV above the valence-band top and 2.44 eV below the conduction-band bottom. It takes more than one electron at once (negative U), and there the charge 0 lies 0.97 eV higher.", "Counting from the valence-band top, the study from r²SCAN's energies, in the same gap, has (+1/−1) at 4.19 eV.", "At a charge of +1, it has 1 O at 0.98 Å. At a charge of −1, it has 1 Al at 1.51 Å, and one Al atom has moved 1.1 Å towards it.", "HSE06 often makes so wide a gap too narrow, by a few tenths of an eV or, in the widest, by over 2 eV, so levels may lie further from one edge or both than is given, and one just inside the true gap may be missed."]}, "run_times": {"this_property": ["Our DFT code, r²SCAN single point (13 atoms, 80 k-points): 5 s on 4 vCPUs (Intel Xeon 6975P-C).", "Our DFT code, HSE06 single point with band energies (13 atoms, 48 k-points, bands at 1 k-point): 3.9 min on 16 vCPUs (AMD EPYC).", "Our DFT code, r²SCAN single point with band energies (13 atoms, 144 k-points, bands at 4 k-points): 7 s on 4 vCPUs (AMD EPYC).", "Our DFT code, r²SCAN DFPT Γ-point phonons, permittivity and Born charges with their ground state (13 atoms, 80 k-points, further k-points of its own for the field's response): 16 s on 16 vCPUs (AMD EPYC).", "pydefect, finite-size charge corrections, 13 runs: 2 to 3 s each on 4 vCPUs, summing to 34 s.", "Its runs, timed or not, include those on the perfect crystal, and the semilocal search for the defect's structures."]}}